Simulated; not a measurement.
{"formula": "C8H6N2O5W", "space_group": "P-1", "property": "refractive index and optical absorption", "method": {"name": "r²SCAN+rVV10 by independent particles, moved to HSE06's gap, without excitons, local fields, phonons or spin–orbit coupling", "program": "dft", "known_error": "In our tests on three crystals of molecules or rare-gas atoms the refractive index was 6 to 9% too high, partly because their relaxed cells are denser than the measured ones."}, "notes": ["If p, d or f levels of W form a band edge, spin–orbit coupling mixes them, which can shrink the spread between polarisations.", "The onsets rest on HSE06's gap, which is too narrow in such crystals, and leave out excitons, which lower a real edge and so take back much of that error, or reverse it. In our two tests, that gap lay 0.3 and 0.4 eV above the measured edge of absorption.", "Coordinates of k are in the reciprocal axes of the conventional cell.", "The remaining notes are on the crystal's structure and ground state.", "In a crystal of molecules, the gap in r²SCAN+rVV10 was typically 35 to 45% narrower than by G₀W₀ in our tests."], "caution": "Some of these results are doubtful; see the notes after them.", "structure": {"cell": {"a": 6.53, "b": 8.466, "c": 9.895, "alpha": 96.81, "beta": 105.18, "gamma": 99.29}, "sites": [["W", "2i", 0.133, 0.1785, 0.2912], ["C", "2i", 0.0286, 0.0835, 0.7631], ["C", "2i", 0.0569, 0.7825, 0.8952], ["C", "2i", 0.0905, 0.7476, 0.6185], ["C", "2i", 0.0801, 0.3674, 0.7827], ["C", "2i", 0.2984, 0.4075, 0.3299], ["C", "2i", 0.2883, 0.3221, 0.8696], ["C", "2i", 0.305, 0.1348, 0.4823], ["C", "2i", 0.3566, 0.1207, 0.1966], ["O", "2i", 0.1687, 0.7545, 0.997], ["O", "2i", 0.2137, 0.6959, 0.5708], ["O", "2i", 0.3972, 0.5381, 0.3456], ["O", "2i", 0.4013, 0.1098, 0.5902], ["O", "2i", 0.4868, 0.0967, 0.1417], ["N", "2i", 0.0555, 0.7926, 0.2837], ["N", "2i", 0.2226, 0.1457, 0.8551], ["H", "2i", 0.002, 0.4332, 0.8497], ["H", "2i", 0.1083, 0.4391, 0.7022], ["H", "2i", 0.2118, 0.8053, 0.3396], ["H", "2i", 0.3303, 0.0758, 0.8881], ["H", "2i", 0.3363, 0.379, 0.9812], ["H", "2i", 0.4239, 0.3525, 0.8258]], "relaxed_in": "r²SCAN+rVV10", "starting_structure": "a measured one from the Crystallography Open Database"}, "values": {"refractive_index_at_long_wavelengths": 2.02, "electronic_permittivity": 4.09, "refractive_index_at_589_nm": 2.16, "refractive_index_at_589_nm_by_polarisation": {"at 29° from b": 1.96, "at 15° from c": 2.2, "at 34° from a": 2.3}, "birefringence_at_long_wavelengths": 0.248, "birefringence_at_589_nm": 0.335, "abbe_number": 9.6, "onset_of_direct_absorption_at_1_per_μm_eV": 3.62, "onset_above_band_gap_eV": 0.01, "onset_of_direct_absorption_at_10_per_μm_eV": 3.65, "direct_absorption_at_589_nm_per_μm": 0, "efficiency_of_an_ideal_solar_cell_0.5_μm_thick_by_direct_absorption_percent": 0.8}, "ground_state": {"method": "r²SCAN+rVV10", "program": "dft", "energy_above_hull_meV_per_atom": 375, "magnetic_order": "none"}, "notes_on_the_results": {"notes": ["Every transition is moved up by 0.67 eV, which makes the least direct gap 3.62 eV, as in HSE06. That is also its band gap, to within 0.02 eV.", "The transition across r²SCAN+rVV10's least direct gap, at the zone-boundary point k = (0, 0, 0.5), is allowed: its Kane energy 2|p|²/m is 1.46 eV, as a mean over polarisations. That is summed over the 3 transitions within about 0.03 eV of the lowest. Another strong transition lies only 0.14 eV higher, and isn't counted.", "Some polarisation reaches 1 per μm at 3.62 eV, and at 3.80 eV all of them do, a spread of 0.19 eV. The first polarisation lies at 21° from a and the last nearly perpendicular to the ac plane, 84° apart.", "Up to 11 eV, the mean ε₂, smoothed by 0.1 eV, has 6 peaks, of which the lowest in energy and the most prominent are 6.7 at 3.9 eV, 13 at 4.6 eV, 0.77 at 8.7 eV and 2.2 at 10.0 eV.", "Spin–orbit coupling, which is left out, narrows the least direct gap by 0.09 eV, and may move the onsets by as much.", "The remaining notes are on the crystal's structure and ground state.", "Its volume ends 5% smaller than in the measured structure from which it began. The calculation leaves out thermal and zero-point expansion."]}, "run_times": {"this_property": ["HSE06 single point with band energies (44 atoms, 20 k-points, bands at 7 k-points): 44 s on 32 vCPUs (Intel Xeon).", "r²SCAN+rVV10 single point with independent-particle optics (44 atoms, 40 k-points, 219 bands, k·p interpolation between the k-points): 54 s on 16 vCPUs (Intel Xeon).", "r²SCAN+rVV10 single point with independent-particle optics (44 atoms, 40 k-points, 1 k-point for the optics, 75 empty bands): 31 s on 16 vCPUs (Intel Xeon).", "Together these used 46 vCPU-minutes."]}}